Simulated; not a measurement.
{"formula": "Na2Cu5Si4O14", "space_group": "P-1", "property": "electric field gradients and quadrupole couplings", "method": {"name": "r²SCAN+U (U = 3 eV on Cu)", "program": "dft", "known_error": "In our tests on 74 crystals, none a known magnet or with a U, 83 quadrupole couplings lay typically 10% from the measured ones, but small ones can be far off, and in four salts with nearly degenerate d orbitals Fe's Mössbauer splittings were mostly 1.6 to 3 times too large."}, "notes": ["The gradients are for atoms at rest. Vzz is the tensor's principal value of largest size. A coupling is the size of eQVzz/h, for the isotope's tabulated quadrupole moment Q (Stone, IAEA, INDC(NDS)-0833, 2021). A site's number counts its element's sites in the structure's order.", "The gradients are those of the magnetic state, whose order, uneven filling of the orbitals or slight distortion can give a site a gradient or an asymmetry that the structure's symmetry forbids. Where it makes a site's atoms differ, the largest is given. An NQR line leaves out the hyperfine field of that order, which would split it.", "The remaining notes are on the crystal's structure and ground state.", "In our tests on ten oxides and oxychlorides of divalent Cu, the gap in r²SCAN with a U missed measured ones by 0.4 eV on average, and was from 1.0 too narrow to 0.4 too wide.", "r²SCAN+U can choose the wrong magnetic order, or give one to a crystal that really has none."], "caution": "Some of these results are doubtful; see the notes after them.", "values": {"sites": {"Na": {"Vzz_1e21_V_per_m2": 1.08, "asymmetry": 0.88, "isotope": "23Na", "quadrupole_coupling_size_MHz": 2.72, "highest_NQR_line_MHz": 1.53}, "Cu1": {"Vzz_1e21_V_per_m2": -10.3, "asymmetry": 0.23, "Vzz_axis": "at 90° to its shortest bond (to O)", "isotope": "63Cu", "quadrupole_coupling_size_MHz": 54.5, "highest_NQR_line_MHz": 27.5}, "Cu2": {"Vzz_1e21_V_per_m2": -12.0, "asymmetry": 0.1, "Vzz_axis": "at 84° to its shortest bond (to O)", "isotope": "63Cu", "quadrupole_coupling_size_MHz": 64.1, "highest_NQR_line_MHz": 32.1}, "Cu3": {"Vzz_1e21_V_per_m2": -10.8, "asymmetry": 0.02, "Vzz_axis": "at 85° to its shortest bond (to O)", "isotope": "63Cu", "quadrupole_coupling_size_MHz": 57.7, "highest_NQR_line_MHz": 28.8}, "Si1": {"Vzz_1e21_V_per_m2": 3.18, "asymmetry": 0.77}, "Si2": {"Vzz_1e21_V_per_m2": 1.25, "asymmetry": 0.84}, "O1": {"Vzz_1e21_V_per_m2": -6.57, "asymmetry": 0.42, "isotope": "17O", "quadrupole_coupling_size_MHz": 4.07, "highest_NQR_line_MHz": 1.18}, "O2": {"Vzz_1e21_V_per_m2": 7.3, "asymmetry": 0.7, "isotope": "17O", "quadrupole_coupling_size_MHz": 4.52, "highest_NQR_line_MHz": 1.26}, "O3": {"Vzz_1e21_V_per_m2": -5.95, "asymmetry": 0.67, "isotope": "17O", "quadrupole_coupling_size_MHz": 3.68, "highest_NQR_line_MHz": 1.03}, "O4": {"Vzz_1e21_V_per_m2": 6.11, "asymmetry": 0.84, "isotope": "17O", "quadrupole_coupling_size_MHz": 3.78, "highest_NQR_line_MHz": 1.03}, "O5": {"Vzz_1e21_V_per_m2": -6.71, "asymmetry": 0.4, "isotope": "17O", "quadrupole_coupling_size_MHz": 4.16, "highest_NQR_line_MHz": 1.21}, "O6": {"Vzz_1e21_V_per_m2": -7.38, "asymmetry": 0.24, "isotope": "17O", "quadrupole_coupling_size_MHz": 4.57, "highest_NQR_line_MHz": 1.36}, "O7": {"Vzz_1e21_V_per_m2": 8.05, "asymmetry": 0.33, "isotope": "17O", "quadrupole_coupling_size_MHz": 4.98, "highest_NQR_line_MHz": 1.46}}}, "structure": {"cell": {"a": 5.72, "b": 7.701, "c": 7.974, "alpha": 64.23, "beta": 88.22, "gamma": 70.32}, "sites": [["Na", "2i", 0.2669, 0.8681, 0.4457], ["Cu", "1a", 0, 0, 0], ["Cu", "2i", 0.0826, 0.6033, 0.8198], ["Cu", "2i", 0.3197, 0.5702, 0.2765], ["Si", "2i", 0.1952, 0.2147, 0.5937], ["Si", "2i", 0.4879, 0.7623, 0.8648], ["O", "2i", 0.0114, 0.796, 0.2568], ["O", "2i", 0.0816, 0.1975, 0.4212], ["O", "2i", 0.2171, 0.3538, 0.0505], ["O", "2i", 0.3089, 0.395, 0.534], ["O", "2i", 0.3072, 0.7803, 0.0227], ["O", "2i", 0.4088, 0.6397, 0.765], ["O", "2i", 0.44, 0.9978, 0.7067]], "relaxed_in": "r²SCAN+U (U = 3 eV on Cu)", "starting_structure": "a calculated one from the Materials Project"}, "ground_state": {"method": "r²SCAN+U", "program": "dft", "energy_above_hull_meV_per_atom": 13, "magnetic_order": "antiferromagnetic"}, "notes_on_the_results": {"notes": ["By Löwdin's projections, Cu1's d orbitals hold 9.25 electrons, and dxy + dx²−y² − (dxz + dyz)/2 − dz² is −0.65, with z along the axis of Vzz; Cu2's d orbitals hold 9.24 electrons, and dxy + dx²−y² − (dxz + dyz)/2 − dz² is −0.66, with z along the axis of Vzz; Cu3's d orbitals hold 9.25 electrons, and dxy + dx²−y² − (dxz + dyz)/2 − dz² is −0.65, with z along the axis of Vzz. These counts move charge from anions to cations, so they compare only between sites with like neighbours, and to about 0.03 electron. A positive imbalance makes Vzz more positive, but uneven p orbitals, which aren't counted, often outweigh it.", "Where the asymmetry is near 1, Vzz's sign and axis say little.", "The remaining notes are on the crystal's structure and ground state.", "The electrons with a U may settle in several states, and this is the lowest that a search found in this cell."]}, "run_times": {"this_property": ["r²SCAN+U single point with electric field gradients (50 atoms, 96 k-points, spin-polarised): 1.8 min on 16 vCPUs (AMD EPYC).", "r²SCAN+U single point (50 atoms, 96 k-points, spin-polarised): 2.5 min on 16 vCPUs (AMD EPYC).", "Together these used 70 vCPU-minutes."]}}